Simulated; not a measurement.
{"formula": "Cs2SnI6", "space_group": "Fm-3m", "property": "a first look at the phonon spectrum and its stability", "method": {"name": "harmonic phonons in a learned potential, starting from the crystal as relaxed in r²SCAN+rVV10", "program": "the learned potential PET-MAD", "settings": {"potential": "PET-MAD"}, "run_in": "PET-MAD", "by_quantity": ["highest phonon at Γ without LO–TO splitting: PET-MAD, harmonic, on a structure that the potential relaxed and DFT didn't"], "in_general": "The potential, and not DFT, relaxes the crystal. Force constants come from moving each atom in a supercell. A potential has no electric fields or spins, so the LO–TO splitting is missing. In PET-MAD, 14 of 217 non-magnetic crystals known at room temperature have imaginary modes, and nine in ten of the stable ones' entropies lie within 8% of measured ones (CRC Handbook; Robie and Hemingway, 1995). The potential gives the forces, and no DFT is run. Our own scripts relax the crystal, and find the force constants and frequencies at the calculated wavevectors. phonopy interpolates, and the scripts sum over its modes."}, "notes": ["Harmonic phonons in the learned potential PET-MAD, which learned r²SCAN, from moving each atom in a supercell at least 16 Å across. The potential itself relaxed the crystal, to 44.93 Å³ per atom, and every value here is for that structure, which DFT didn't relax. The potential has no electric fields, so a polar insulator's LO–TO splitting is missing, and the top of its spectrum may be too low.", "Dispersion: every mode's frequency in cm⁻¹ along three lines from Γ, in the reciprocal axes of the conventional cell, up to the wave that doubles the primitive cell. A point with * is interpolated."], "caution": "Some of these results are doubtful; see the notes after them.", "values": {"has_no_imaginary_phonon_by_a_learned_potential": false, "lowest_optical_phonon_at_Γ_(negative_if_imaginary)_by_a_learned_potential_in_cm⁻¹": -17, "highest_phonon_at_Γ_without_the_LO_shift_by_a_learned_potential_in_cm⁻¹": 158, "lowest_phonon_among_the_waves_that_double_the_cell_(negative_if_imaginary)_by_a_learned_potential_in_cm⁻¹": -14, "most_imaginary_phonon_(negative_or_0_if_there_is_none)_by_a_learned_potential_in_cm⁻¹": -17, "top_of_the_phonon_spectrum_by_a_learned_potential_in_cm⁻¹": 175, "mean_phonon_frequency_by_a_learned_potential_in_cm⁻¹": null, "ratio_of_the_lowest_phonon_gap's_upper_edge_to_its_lower_(1_if_there_is_no_gap)_by_a_learned_potential": null, "zero-point_energy_by_a_learned_potential_in_meV_per_atom": null, "vibrational_entropy_at_298_K_by_a_learned_potential_in_J/(K·mol_of_atoms)": null, "harmonic_heat_capacity_at_298_K_by_a_learned_potential_in_J/(K·mol_of_atoms)": null}, "structure": {"cell": {"a": 11.613}, "sites": [["Cs", "8c", 0.25, 0.25, 0.25], ["Sn", "4a", 0, 0, 0], ["I", "24e", 0.2474, 0, 0]], "relaxed_in": "r²SCAN+rVV10", "starting_structure": "a measured one from the Crystallography Open Database"}, "notes_on_the_results": {"notes": ["Stability: there are imaginary modes at 2 of the 3 wavevectors that were calculated. The lowest mode is 17i cm⁻¹ at Γ. It has 100% of its kinetic energy on I. I moves furthest. So in this potential the crystal would distort at 0 K. A potential can invent such a mode, and only DFT can settle it.", "At Γ the optical modes are at 17i (×3), 37 (×3), 41 (×3), 49 (×3), 69 (×3), 82 (×3), 93 (×2), 123 and 158 (×3) cm⁻¹. The whole spectrum's top is 175 cm⁻¹.", "On the zone's boundary, where a wave doubles the cell, the lowest mode at each point is 14i cm⁻¹ at X and 14 cm⁻¹ at L.", "The following don't count as values, since they need every mode to be real. With every imaginary mode, which is 1.3% of all, taken as a real one of the same size, the sums over the zone give a mean frequency of 65 cm⁻¹, a zero-point energy of 12.1 meV per atom, and at 298 K an entropy of 59.5 and a heat capacity of 24.7 J/(K·mol of atoms). The lowest gap in the spectrum runs from 53 to 65 cm⁻¹.", "Along (ζ, 0, 0), ζ = 0: 17i (×3), 0 (×3), 37 (×3), 41 (×3), 49 (×3), 69 (×3), 82 (×3), 93 (×2), 123, 158 (×3); ζ = 1/2*: 15i, 18 (×2), 19 (×2), 22, 36 (×2), 37, 41 (×2), 46, 47, 50 (×2), 67 (×2), 70, 79, 81 (×2), 93, 103, 124, 158 (×2), 160; ζ = 1: 14i, 25 (×2), 29 (×2), 35, 37, 39 (×2), 43 (×2), 45, 48, 49 (×2), 65 (×2), 70, 78, 80 (×2), 94, 114, 128, 157 (×2), 157.", "Along (ζ, ζ, 0), ζ = 0: as above; ζ = 1/2*: 12, 20 (×2), 24, 25, 31, 35, 38, 39, 41, 42, 44, 47, 50, 53, 68 (×2), 68, 76, 81, 82, 101, 102, 126, 150, 158, 168; ζ = 1: 14i, 25 (×2), 29 (×2), 35, 37, 39 (×2), 43 (×2), 45, 48, 49 (×2), 65 (×2), 70, 78, 80 (×2), 94, 114, 128, 157 (×2), 157.", "Along (ζ, ζ, ζ), ζ = 0: as above; ζ = 1/4*: 9, 9 (×2), 11 (×2), 25, 36 (×2), 38, 42 (×2), 45, 47, 51 (×2), 68 (×2), 69, 79 (×2), 84, 97 (×2), 124, 154 (×2), 167; ζ = 1/2: 14 (×2), 22 (×2), 24, 38, 38, 39 (×2), 39 (×2), 42, 46, 53 (×2), 68 (×2), 68, 76 (×2), 85, 102 (×2), 125, 150 (×2), 175."], "on_the_method": {"caveats": ["Stability: there are imaginary modes at 2 of the 3 wavevectors that were calculated.", "The following don't count as values, since they need every mode to be real. With every imaginary mode, which is 1.3% of all, taken as a real one of the same size, the sums over the zone give a mean frequency of 65 cm⁻¹, a zero-point energy of 12.1 meV per atom, and at 298 K an entropy of 59.5 and a heat capacity of 24.7 J/(K·mol of atoms)."]}}, "run_times": {"this_calculation": ["The learned potential PET-MAD, relaxation, and finite-displacement phonons in a supercell (72 atoms, 54 displacements): 22 s on 4 vCPUs (Intel Xeon).", "phonopy, phonon spectrum and thermal properties from given force constants (9 atoms): 2 s on 4 vCPUs (Intel Xeon).", "phonopy, phonon dispersion from given force constants (9 atoms): 2 s on 4 vCPUs (Intel Xeon).", "Together these used 1.7 vCPU-minutes."]}}